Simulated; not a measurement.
{"step": "Al(N(CH3)2)Cl2* → Al(N(CH3)2)Cl* + Cl*", "face": "RuAl(110)", "about": "Part of a network of reactions for the thermal atomic layer deposition of RuAl on itself. The slab was cut from the crystal at rev-vdW-DF2's lattice (a = 2.993 Å), and is 6.3 Å thick, with its lowest 50% of atoms held and Al and Ru outermost. In rev-vdW-DF2 its surface energy is 42% above that of the lowest face that was tried, (100), at chemical potentials midway between those of the film's equilibria with its two neighbouring solids. In rev-vdW-DF2's tests of this slab with Cl, CO and an adatom, a finer k-mesh than the energies' moved an energy of adsorption by up to 0.007 eV (0.4%), a wider cell (where the site was the same) by 0.01 eV (0.6%), and more held layers by 0.05 eV (2.7%), where the percentages are of those energies' mean size. The clean slab has no moment in rev-vdW-DF2, but r²SCAN+rVV10 has a magnetic state that is 1 meV an atom lower, which isn't used.", "method": "Plane-wave PAW DFT in our DFT code. rev-vdW-DF2 made the structures and vibrations, from starts that learned potentials proposed, and r²SCAN+rVV10, optB88-vdW and RPBE are single points on those structures. optB88-vdW is close kin to rev-vdW-DF2, so their agreement shows little, and RPBE has no dispersion, so it binds large fragments too weakly. A star marks what is adsorbed. Each fragment is alone in its cell on a clean face, where a film that grows is crowded and rough. Energies are electronic, with no zero-point energy unless they say so. The slab is Al32Ru32, with its lowest 32 atoms held, in a cell of 1.01 nm² by 22.5 Å, with a dipole correction. Its k-mesh is 2×2 shifted for structures and 3×3 for energies, which are extrapolated from a Gaussian smearing of 0.2 eV. Each energy had a search for lower electronic states. rev-vdW-DF2's also tested for a magnet, and the other methods have spin only where it found one. Wavenumbers are with the slab held still, so by the reduced mass the stretch of a bond to one of its atoms is too low, by up to about half where that atom is much the lighter. Reactants and products are each at their lowest found, and apart, from runs that aren't among those timed here. Free molecules and solids were relaxed in rev-vdW-DF2 too, in cells and meshes of their own, and each method has one cutoff for them and the slab. Atoms count as bonded within 1.22 times the sum of their covalent radii plus 0.1 Å, and hollows of different stacking aren't told apart.", "search": "The learned potential PET-MAD began 18 scans and 40 guesses with the bonds half made, and refined the lowest, which it also tried at 24 other places. Another learned potential climbed from 32 copies of the lowest tops. DFT tried 3 of the lowest paths, and a lower one may exist. Moves between sites and conformers are taken to be faster than the step. One calculator jumped between all these structures, which is the likely cause of any warning on its trajectory's energy.", "known_errors": ["Against 15 barriers of small molecules on Ru, Rh, Ir and NiAl, derived from measurements (three are those of functionals that match molecular beams, one of them RPBE), the mean absolute error was 0.41 eV (46% of the mean size) in rev-vdW-DF2, 0.50 (55%) in r²SCAN+rVV10, 0.35 (39%) in optB88-vdW and 0.16 (18%) in RPBE. On average rev-vdW-DF2 put the 7 from the gas 0.56 eV (77%) too low, the 5 splittings on the surface 0.29 eV (31%) too low and the 3 recombinations 0.28 eV (22%) too high. In rev-vdW-DF2, 29 differences between them of over 0.2 eV (0.87 on average) were 58% off, and 86% had the right sign. So rev-vdW-DF2 missed our pass mark (0.2 eV and 25%, with differences under 50% off and 85% right in sign). RPBE met it. Trends between faces are barely tested. No measured case had a halogen, a precursor or a large ligand, or was on Mo or a silicide.", "In all 26 whole reactions that were checked against tabulated enthalpies (of metal halides, carbonyls and RuO₄), all four methods put the way from the gaseous precursor to the film too far uphill, by a mean 1.6 to 1.9 eV a molecule (47% to 57% of the mean size). Their spread doesn't show this error, and how it's shared among the steps is unknown.", "A random 162 steps were searched again on PET-MAD alone, about three times as hard and from another seed. In rev-vdW-DF2 its top was over 0.1 eV lower (about 14% of a typical barrier) in 24, and that much higher in 11. Only 10 of the lower ones were converged saddles that lead to the products, and those were at most 0.5 eV lower.", "As a test of the program alone, VASP made r²SCAN+rVV10 single points on the same structures for 1099 steps of smaller fragments without spin. Its barriers differed from our DFT code's by a mean 0.004 eV (0.6% of their mean size), and by at most 0.03."], "outcome": "The top is a saddle that was converged on DFT's forces, with a negative curvature along its mode. DFT relaxations from its two sides gave the structures before and after it. Those could stop at 0.05 eV/Å, so either may be a shelf and no true minimum.", "top_above_the_reactants_eV": {"rev-vdW-DF2": 0.18, "r²SCAN+rVV10": 0.24, "optB88-vdW": 0.13, "RPBE": 0.07, "range": "0.17 eV, 110% of their mean size (0.11 eV without RPBE)"}, "top_above_the_free_molecule_eV": {"rev-vdW-DF2": -2.47, "r²SCAN+rVV10": -2.76, "optB88-vdW": -2.48, "RPBE": -1.02, "range": "1.74 eV, 80% of their mean size (0.29 eV without RPBE)", "signs": "agree"}, "reaction_energy_eV": {"rev-vdW-DF2": 0.12, "r²SCAN+rVV10": 0.18, "optB88-vdW": 0.13, "RPBE": -0.03, "range": "0.21 eV, 183% of their mean size (0.06 eV without RPBE)", "signs": "too near zero to tell"}, "rates": {"about": "By transition-state theory, at kT/h over the highest in free energy of the top and the two sides, with no tunnelling, diffusion or count of equivalent paths. Where two fragments meet, a constant is per site, and is to be multiplied by both coverages. The adsorbate's atoms vibrate harmonically on a rigid slab, with imaginary modes and those under 50 cm⁻¹ raised to that, which understates the entropy of what is loosely bound.", "°C": [200, 300, 400], "forward": {"rev-vdW-DF2_zero_point_change_to_the_top_eV": 0.1, "rev-vdW-DF2_prefactor_over_the_top_at_300_°C_per_s": "9.5e+12", "log10_rate_constant_per_s": {"rev-vdW-DF2": [10.0, 10.5, 10.9], "r²SCAN+rVV10": [9.3, 10.0, 10.4], "optB88-vdW": [10.6, 11.0, 11.3], "RPBE": [11.2, 11.5, 11.7], "range": [1.9, 1.5, 1.3], "range_without_RPBE": [1.3, 1.0, 0.9]}}, "backward": {"rev-vdW-DF2_zero_point_change_to_the_top_eV": 0.0, "rev-vdW-DF2_prefactor_over_the_top_at_300_°C_per_s": "1.7e+12", "log10_rate_constant_per_s": {"rev-vdW-DF2": [11.5, 11.7, 11.7], "r²SCAN+rVV10": [11.6, 11.7, 11.8], "optB88-vdW": [12.3, 12.3, 12.3], "RPBE": [11.2, 11.4, 11.5], "range": [1.1, 0.9, 0.8], "range_without_RPBE": [0.8, 0.6, 0.6]}}, "from_the_gas": {"about": "Of an ideal gas that is trapped at every collision, and then either leaves or takes this step, on 15 sites a nm².", "collisions_per_site_and_s_at_10_Pa": [6800.0, 6200.0, 5700.0], "log10_chance_per_collision": {"rev-vdW-DF2": [0.0, 0.0, 0.0], "r²SCAN+rVV10": [0.0, 0.0, 0.0], "optB88-vdW": [0.0, 0.0, 0.0], "RPBE": [0.0, 0.0, 0.0], "range": [0.0, 0.0, 0.0], "range_without_RPBE": [0.0, 0.0, 0.0]}}}, "in_rev-vdW-DF2": {"apart": {"Al(N(CH3)2)Cl2*": "Al to 1 Al and 2 Ru; Cl to 1 Ru (×2)", "Al(N(CH3)2)Cl*": "Al to 2 Al and 2 Ru; N to 1 Ru", "Cl*": "Cl to 1 Al and 2 Ru"}, "along_the_path": {"before": {"eV_against_the_top_on_the_structures_mesh": -0.13, "parting_Al1–Cl11_Å": 2.17, "bonded": "Al to 1 Al and 2 Ru; N to 1 Ru; Cl to 1 Ru"}, "top": {"eV_against_the_top_on_the_structures_mesh": 0.0, "parting_Al1–Cl11_Å": 2.34, "bonded": "Al to 1 Al and 2 Ru; N to 1 Ru; Cl to 1 Al"}, "after": {"eV_against_the_top_on_the_structures_mesh": -0.21, "parting_Al1–Cl11_Å": 3.44, "bonded": "Al to 2 Al and 2 Ru; N to 1 Ru; Cl to 1 Al and 2 Ru"}}, "at_the_top": {"bonds_to_the_slab_Å": {"Al1–Ru(s)": [2.56, 2.68], "Al1–Al(s)": [2.7], "N6–Ru(s)": [2.25], "Cl11–Al(s)": [2.68]}, "own_bonds_Å": {"Al1–N6": 1.9, "C2–N6": 1.48, "N6–C7": 1.47, "Al1–Cl11": 2.34, "Al1–Cl12": 2.15}, "bader_charge_e": -0.04, "bader_charges_e": {"Al1": 2.15, "C2": 0.3, "N6": -1.28, "C7": 0.31, "Cl11": -0.77, "Cl12": -0.79}, "work_function_eV": {"clean": 4.91, "with_it": 4.88}, "d_band_centre_of_the_bonded_atoms_when_clean_eV": -0.83, "largest_move_of_a_slab_atom_Å": 0.21, "wavenumbers_cm-1": "29i 38 52 67 100 121 123 173 186 206 252 289 305 313 358 445 475 566 913 1009 1068 1106 1121 1204 1385 1409 1411 1425 1433 1443 2868 2885 2924 2941 2996 3005", "structure_Å": "Al1 0.00 0.00 2.10; C2 2.63 0.48 3.08; H3 2.46 0.43 4.17; H4 2.77 -0.54 2.71; H5 3.56 1.05 2.90; N6 1.48 1.14 2.43; C7 1.31 2.46 3.05; H8 1.23 2.36 4.15; H9 2.18 3.11 2.82; H10 0.40 2.96 2.69; Cl11 -1.89 1.33 2.43; Cl12 -0.12 -1.67 3.45; Al(s) -1.11 1.06 -0.12; Ru(s) 1.48 1.12 0.18; Ru(s) -0.34 -1.43 0.01"}}, "notes": ["No barrier was sought between the gas and its adsorbed state."], "run_times": ["a search for a fragment's poses with the learned potential PET-MAD (76 atoms): 561 s on 16 vCPUs (AMD EPYC).", "a search for a step's saddles with the learned potential PET-MAD (76 atoms): 644 s on 16 vCPUs (AMD EPYC).", "rev-vdW-DF2 search for a saddle and its ends in our DFT code, with the learned potential PET-MAD choosing the steps, 2 runs (76 atoms): 211 to 353 s each on 16 vCPUs (AMD EPYC).", "rev-vdW-DF2 relaxation of a slab in our DFT code (64 atoms): 22 s on 16 vCPUs (AMD EPYC).", "rev-vdW-DF2 single point on a slab in our DFT code, with a search for lower electronic states, 3 runs (64 to 76 atoms): 40 to 566 s each on 16 vCPUs (Intel Xeon).", "r²SCAN+rVV10 single point on a slab in our DFT code, with a search for lower electronic states, 2 runs (64 to 76 atoms): 60 to 303 s each on 16 vCPUs (AMD EPYC, Intel Xeon).", "optB88-vdW single point on a slab in our DFT code, with a search for lower electronic states, 2 runs (64 to 76 atoms): 41 to 61 s each on 16 vCPUs (AMD EPYC, Intel Xeon).", "RPBE single point on a slab in our DFT code, with a search for lower electronic states, 2 runs (64 to 76 atoms): 22 to 99 s each on 16 vCPUs (Intel Xeon).", "searches for saddles and their ends with a learned potential, and not DFT (76 atoms): 18 s on one shared H100.", "rev-vdW-DF2 force constants of an adsorbate by finite differences in our DFT code, 2 runs (76 atoms): 467 to 588 s each on 16 vCPUs (AMD EPYC, Intel Xeon)."]}